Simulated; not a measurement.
{"material": "amorphous W₅₈Ta₃₇Y₅", "family": "amorphous metals", "design": {"base": "W", "second": "Ta", "second_percent": 37, "third": "Y", "third_percent": 5, "fourth": null, "fourth_percent": 0}, "nominal_atomic_percent": {"Ta": 37.0, "W": 58.0, "Y": 5.0}, "method": "One cell of this glass, which learned potentials quenched from the melt and DFT then relaxed. One cell's values scatter about the glass's. So fast a quench leaves more disorder than a real glass has, and the composition may really crystallise or unmix. VASP then calculated the cells in r²SCAN at one k-point, without spin. A cell counts as relaxed if no force is over 0.15 eV/Å. For the moduli, our DFT code relaxed the atoms of this cell further, to a tolerance of 0.01 eV/Å, in r²SCAN at one k-point, at VASP's volume and with spin treated as in VASP. No atom moved by more than 0.03 Å. Our DFT code then relaxed the atoms again under each of six strains, at ±1%. A cell gives no moduli if an atom then moves by over 0.15 Å. One k-point is coarse for a metal, so a finer mesh could move the moduli either way. The moduli are Voigt's averages, an upper bound. Neighbours are counted within the mean of their solid-angle shells, and their means are over the atoms. The mean bond length is over all those pairs. The check against measurements used each kind of bond's median instead, and not this mean. The formation energy is from the elements' crystals and molecules, whose runs had their own cutoff and k-meshes, with no correction.", "check_against_measurements": {"summary": "Against measurements on amorphous metals, this method's mean error, and its root-mean-square error in a change, were: density 3% high and 9% (31 cases); Young's modulus 9% low and 17% (58 cases, and 2 with no value). Over amorphous materials of all sorts, they were 1% high and 2% for 50 bond lengths, and 1% high and 13% for 53 coordination numbers. No formation energy or thermal conductivity was compared. Magnetisations were compared almost only for alloys rich in Fe, Co and Ni. The spins start parallel, so a dilute alloy can keep a moment here and really be no ferromagnet, as Co₄₅Y₅₅ did, with 0.12 T. Moduli for which DFT relaxed the atoms under strain, as here, weren't compared with measurements. In those that were, a learned potential proposed how the atoms shift, which relaxes them less fully, and so gives stiffer values. So this record's method is probably further below measured moduli, on average, than that comparison shows.", "properties": {"density": {"bar": "missed, with an error in a change of 9%, against a bar of 5.5% and 80% for predicting no change", "least_change_taken_as_resolved": "10%"}, "Young's modulus": {"bar": "unchecked", "least_change_taken_as_resolved": "22%"}}}, "atoms_in_the_cell": {"Ta": 37, "W": 58, "Y": 5}, "density_g_per_cm3": 16.543, "youngs_modulus_gpa": 122.415, "mean_coordination": 12.6, "mean_bond_length_angstrom": 2.982, "formation_energy_ev_per_atom": 0.328, "bulk_modulus_gpa": 208.856, "shear_modulus_gpa": 43.648, "failures": [], "structure_from_the_learned_potential": {"cubic_cell_side_angstrom": 12.13, "positions_angstrom": {"Ta": [[10.073, 11.676, 2.533], [3.676, 2.259, 8.442], [4.248, 2.906, 2.392], [11.173, 9.231, 4.252], [1.815, 5.749, 11.876], [4.87, 5.683, 1.092], [8.108, 3.815, 5.463], [3.348, 9.451, 10.082], [9.281, 2.626, 1.971], [8.199, 10.166, 0.473], [0.32, 10.779, 6.467], [1.094, 3.365, 7.632], [6.697, 3.428, 0.96], [6.01, 8.411, 11.48], [1.887, 3.585, 1.339], [3.574, 9.143, 3.024], [1.483, 2.837, 10.592], [0.022, 5.327, 9.314], [2.536, 8.875, 7.171], [0.612, 9.907, 8.964], [6.884, 5.304, 11.175], [6.458, 5.819, 6.298], [9.19, 5.181, 0.827], [10.807, 8.055, 9.499], [5.476, 9.533, 8.603], [10.619, 10.17, 11.167], [8.824, 2.93, 11.037], [11.886, 7.671, 6.87], [7.033, 0.581, 5.509], [3.088, 11.543, 7.811], [6.09, 11.232, 10.9], [2.514, 4.046, 4.435], [8.63, 1.647, 7.681], [6.282, 2.167, 10.159], [1.709, 5.948, 6.753], [7.909, 0.792, 0.486], [10.599, 4.385, 6.838]], "W": [[4.361, 1.578, 5.284], [3.85, 0.58, 10.388], [3.847, 10.735, 0.429], [8.247, 9.358, 9.576], [6.965, 6.948, 9.123], [5.354, 4.646, 8.909], [10.514, 11.537, 8.61], [2.76, 1.158, 0.783], [0.925, 8.874, 11.695], [2.763, 4.909, 9.231], [9.681, 1.843, 4.623], [5.773, 0.319, 8.032], [9.244, 6.601, 7.776], [6.64, 2.265, 3.471], [4.346, 6.581, 10.517], [2.478, 11.153, 4.878], [11.841, 2.1, 2.441], [8.474, 12.11, 10.0], [10.111, 4.453, 3.821], [4.339, 7.035, 7.839], [10.546, 9.116, 1.466], [12.003, 5.104, 2.068], [7.632, 5.509, 3.328], [8.856, 7.637, 11.502], [4.146, 3.541, 11.42], [11.275, 1.413, 6.766], [3.784, 6.819, 5.171], [0.717, 7.755, 2.105], [5.57, 7.334, 3.295], [2.797, 6.168, 2.721], [11.408, 6.822, 11.903], [11.421, 3.947, 11.88], [7.504, 7.513, 1.527], [7.933, 4.191, 8.496], [9.586, 5.406, 10.103], [1.589, 8.4, 4.653], [3.316, 8.044, 0.543], [9.878, 9.31, 6.953], [5.329, 0.964, 0.722], [9.423, 6.837, 5.307], [3.87, 4.337, 6.703], [0.854, 0.825, 8.644], [7.44, 12.018, 2.96], [12.018, 0.258, 4.394], [10.89, 2.696, 9.257], [5.867, 9.934, 1.85], [4.373, 12.047, 3.076], [0.048, 6.228, 4.48], [1.876, 1.362, 6.084], [6.104, 2.875, 6.982], [5.279, 4.534, 4.213], [10.041, 6.983, 2.708], [0.069, 3.202, 4.812], [1.674, 7.388, 9.525], [7.193, 8.277, 6.882], [7.745, 10.85, 7.44], [2.102, 1.437, 3.35], [9.69, 11.583, 5.59]], "Y": [[1.096, 10.833, 2.085], [8.101, 9.333, 4.03], [5.128, 10.059, 5.524], [11.01, 0.978, 11.864], [1.33, 11.675, 11.063]]}}, "structure_relaxed_by_dft": {"cubic_cell_side_angstrom": 12.135, "positions_angstrom": {"Ta": [[9.926, 11.676, 2.728], [3.748, 2.289, 8.479], [4.302, 2.87, 2.377], [11.09, 9.208, 4.259], [1.796, 5.754, 11.848], [4.865, 5.668, 1.106], [8.177, 3.864, 5.494], [3.309, 9.452, 10.129], [9.215, 2.613, 2.099], [8.164, 10.156, 0.52], [0.324, 10.797, 6.478], [1.184, 3.355, 7.635], [6.715, 3.441, 0.982], [5.982, 8.432, 11.452], [1.969, 3.598, 1.347], [3.554, 9.156, 3.096], [1.522, 2.834, 10.588], [0.01, 5.287, 9.299], [2.536, 8.874, 7.095], [0.532, 9.803, 8.979], [6.873, 5.368, 11.195], [6.493, 5.868, 6.271], [9.216, 5.144, 0.811], [10.693, 7.953, 9.488], [5.441, 9.51, 8.606], [10.564, 10.173, 11.127], [8.827, 2.942, 11.077], [11.857, 7.665, 6.869], [7.209, 0.648, 5.472], [3.14, 11.512, 7.846], [6.092, 11.244, 10.83], [2.627, 4.04, 4.429], [8.659, 1.656, 7.694], [6.304, 2.194, 10.115], [1.681, 5.92, 6.671], [7.912, 0.799, 0.49], [10.772, 4.49, 6.736]], "W": [[4.447, 1.371, 5.404], [3.806, 0.562, 10.407], [3.752, 10.762, 0.437], [8.215, 9.435, 9.641], [7.04, 6.992, 9.125], [5.394, 4.705, 8.902], [10.549, 11.556, 8.626], [2.693, 1.15, 0.77], [0.92, 8.84, 11.688], [2.789, 4.964, 9.227], [9.827, 1.933, 4.732], [5.779, 0.327, 7.949], [9.203, 6.398, 7.681], [6.637, 2.265, 3.482], [4.329, 6.619, 10.543], [2.515, 11.22, 4.86], [11.829, 2.171, 2.53], [8.515, 0.05, 10.059], [10.151, 4.527, 3.788], [4.342, 7.044, 7.791], [10.586, 9.209, 1.492], [12.033, 5.073, 2.037], [7.647, 5.524, 3.296], [8.855, 7.658, 11.543], [4.165, 3.574, 11.408], [11.335, 1.446, 6.816], [3.787, 6.774, 5.168], [0.663, 7.768, 2.105], [5.54, 7.281, 3.296], [2.783, 6.194, 2.692], [11.406, 6.821, 11.91], [11.475, 3.946, 11.863], [7.363, 7.453, 1.454], [7.958, 4.156, 8.538], [9.568, 5.416, 10.157], [1.515, 8.397, 4.636], [3.244, 8.013, 0.639], [9.845, 9.28, 6.958], [5.326, 0.954, 0.634], [9.393, 6.851, 5.237], [3.913, 4.341, 6.723], [0.939, 0.82, 8.648], [7.215, 11.953, 2.877], [12.032, 0.275, 4.405], [10.996, 2.648, 9.308], [5.792, 9.877, 1.845], [4.263, 12.021, 2.942], [12.108, 6.257, 4.435], [1.925, 1.331, 6.11], [6.165, 2.896, 6.98], [5.347, 4.536, 4.195], [10.039, 7.004, 2.589], [0.166, 3.2, 4.833], [1.642, 7.385, 9.354], [7.24, 8.31, 6.922], [7.762, 10.883, 7.51], [2.12, 1.47, 3.335], [9.745, 11.591, 5.676]], "Y": [[1.069, 10.845, 2.108], [8.048, 9.293, 3.992], [5.186, 10.142, 5.544], [10.981, 0.953, 12.039], [1.213, 11.677, 11.088]]}}, "run_times": ["melt and quench on the learned potential PET-MAD-S 1.6, 6 runs (100 atoms): 3,498 to 9,955 s each on 4 vCPUs (AMD EPYC, Intel Xeon).", "tight r²SCAN relaxation in our DFT code, 6 runs (100 atoms): 35 to 88 s each on 16 vCPUs (AMD EPYC, Intel Xeon).", "r²SCAN relaxations in our DFT code at a strain of each sign, 24 runs (100 atoms): 67 to 186 s each on 16 vCPUs (AMD EPYC, Intel Xeon)."]}